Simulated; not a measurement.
{"formula": "Sr3ZnAl4O10", "space_group": "Pca2_1", "property": "electric field gradients and quadrupole couplings", "method": {"name": "r²SCAN", "program": "dft", "known_error": "In our tests on 74 crystals, 83 quadrupole couplings of various elements lay typically 10% from the measured ones, and within 25% four times in five, though small ones can be far off."}, "notes": ["The gradients are for atoms at rest. Vzz is the tensor's principal value of largest size. A coupling is the size of eQVzz/h, for the isotope's tabulated quadrupole moment Q (Stone, IAEA, INDC(NDS)-0833, 2021). A site's number counts its element's sites in the structure's order.", "The remaining notes are on the crystal's structure and ground state.", "The gap in r²SCAN is typically 20 to 30% too narrow, by our tests."], "caution": "Some of these results are doubtful; see the notes after them.", "values": {"sites": {"Sr1": {"Vzz_1e21_V_per_m2": -8.31, "asymmetry": 0.69, "isotope": "87Sr", "quadrupole_coupling_size_MHz": 61.3, "highest_NQR_line_MHz": 9.81}, "Sr2": {"Vzz_1e21_V_per_m2": -8.09, "asymmetry": 0.76, "isotope": "87Sr", "quadrupole_coupling_size_MHz": 59.7, "highest_NQR_line_MHz": 9.46}, "Sr3": {"Vzz_1e21_V_per_m2": -4.74, "asymmetry": 0.6, "isotope": "87Sr", "quadrupole_coupling_size_MHz": 34.9, "highest_NQR_line_MHz": 5.65}, "Zn": {"Vzz_1e21_V_per_m2": -4.63, "asymmetry": 0.87, "isotope": "67Zn", "quadrupole_coupling_size_MHz": 13.7, "highest_NQR_line_MHz": 3.69}, "Al1": {"Vzz_1e21_V_per_m2": -1.12, "asymmetry": 0.88, "Vzz_axis": "at 22° to its shortest bond (to O)", "isotope": "27Al", "quadrupole_coupling_size_MHz": 3.98, "highest_NQR_line_MHz": 1.07}, "Al2": {"Vzz_1e21_V_per_m2": 1.14, "asymmetry": 0.44, "Vzz_axis": "at 81° to its shortest bond (to O)", "isotope": "27Al", "quadrupole_coupling_size_MHz": 4.04, "highest_NQR_line_MHz": 1.17}, "Al3": {"Vzz_1e21_V_per_m2": -2.19, "asymmetry": 0.16, "Vzz_axis": "along b (towards a neighbouring O)", "isotope": "27Al", "quadrupole_coupling_size_MHz": 7.77, "highest_NQR_line_MHz": 2.32}, "Al4": {"Vzz_1e21_V_per_m2": -0.9, "asymmetry": 0.89, "Vzz_axis": "at 24° to its shortest bond (to O)", "isotope": "27Al", "quadrupole_coupling_size_MHz": 3.2, "highest_NQR_line_MHz": 0.862}, "O1": {"Vzz_1e21_V_per_m2": 5.55, "asymmetry": 0.18, "isotope": "17O", "quadrupole_coupling_size_MHz": 3.43, "highest_NQR_line_MHz": 1.02}, "O2": {"Vzz_1e21_V_per_m2": 4.5, "asymmetry": 0.49, "isotope": "17O", "quadrupole_coupling_size_MHz": 2.79, "highest_NQR_line_MHz": 0.801}, "O3": {"Vzz_1e21_V_per_m2": 3.08, "asymmetry": 0.81, "isotope": "17O", "quadrupole_coupling_size_MHz": 1.91, "highest_NQR_line_MHz": 0.52}, "O4": {"Vzz_1e21_V_per_m2": -3.76, "asymmetry": 0.45, "isotope": "17O", "quadrupole_coupling_size_MHz": 2.33, "highest_NQR_line_MHz": 0.672}, "O5": {"Vzz_1e21_V_per_m2": 3.65, "asymmetry": 0.1, "isotope": "17O", "quadrupole_coupling_size_MHz": 2.26, "highest_NQR_line_MHz": 0.677}, "O6": {"Vzz_1e21_V_per_m2": 1.32, "asymmetry": 0.25, "isotope": "17O", "quadrupole_coupling_size_MHz": 0.815, "highest_NQR_line_MHz": 0.242}, "O7": {"Vzz_1e21_V_per_m2": -2.49, "asymmetry": 0.97, "isotope": "17O", "quadrupole_coupling_size_MHz": 1.54, "highest_NQR_line_MHz": 0.411}, "O8": {"Vzz_1e21_V_per_m2": 4.52, "asymmetry": 0.71, "isotope": "17O", "quadrupole_coupling_size_MHz": 2.8, "highest_NQR_line_MHz": 0.776}, "O9": {"Vzz_1e21_V_per_m2": 2.85, "asymmetry": 0.52, "isotope": "17O", "quadrupole_coupling_size_MHz": 1.76, "highest_NQR_line_MHz": 0.504}, "O10": {"Vzz_1e21_V_per_m2": 2.89, "asymmetry": 0.64, "isotope": "17O", "quadrupole_coupling_size_MHz": 1.79, "highest_NQR_line_MHz": 0.503}}}, "structure": {"cell": {"a": 17.035, "b": 5.26, "c": 11.099}, "sites": [["Sr", "4a", 0.0985, 0.1762, 0], ["Sr", "4a", 0.104, 0.1806, 0.352], ["Sr", "4a", 0.2066, 0.2064, 0.669], ["Zn", "4a", 0.0792, 0.6221, 0.5241], ["Al", "4a", 0.0259, 0.1249, 0.675], ["Al", "4a", 0.0753, 0.6122, 0.8161], ["Al", "4a", 0.1676, 0.7325, 0.1746], ["Al", "4a", 0.2474, 0.6785, 0.9237], ["O", "4a", 0.0035, 0.505, 0.916], ["O", "4a", 0.0625, 0.9789, 0.5449], ["O", "4a", 0.0663, 0.944, 0.7959], ["O", "4a", 0.0644, 0.4364, 0.6805], ["O", "4a", 0.0755, 0.8871, 0.178], ["O", "4a", 0.165, 0.4049, 0.1723], ["O", "4a", 0.1677, 0.501, 0.8651], ["O", "4a", 0.1798, 0.4742, 0.4803], ["O", "4a", 0.2136, 0.8722, 0.045], ["O", "4a", 0.2167, 0.8672, 0.3023]], "relaxed_in": "r²SCAN", "starting_structure": "a guess, made by putting other elements into another crystal's structure, and relaxing or resizing it with learned potentials"}, "ground_state": {"method": "r²SCAN", "program": "dft", "energy_above_hull_meV_per_atom": 0, "magnetic_order": "none"}, "notes_on_the_results": {"notes": ["By Löwdin's projections, Al1's p orbital along the axis of Vzz holds 0.44 electrons, and the two across it 0.41 each on average; Al2's p orbital along the axis of Vzz holds 0.40 electrons, and the two across it 0.42 each on average; Al3's p orbital along the axis of Vzz holds 0.43 electrons, and the two across it 0.40 each on average. These counts move charge from anions to cations, so they compare only between sites with like neighbours, and to about 0.03 electron. In our tests an imbalance of under 0.2 electron followed the gradient poorly.", "Where the asymmetry is near 1, Vzz's sign and axis say little."]}, "run_times": {"this_property": ["r²SCAN single point with electric field gradients (72 atoms, 48 k-points): 65 s on 16 vCPUs (AMD EPYC).", "r²SCAN single point (72 atoms, 48 k-points): 91 s on 16 vCPUs (AMD EPYC).", "Together these used 42 vCPU-minutes."]}}